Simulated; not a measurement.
{"series": "Loss of L from ZnMe2L as a neutral molecule, in the gas", "what_changes": "the ligand L", "about": "These values are gathered from the members' own records, and the series may have further members that aren't given here. A pair of members is compared in the methods that have both. The methods disagree on it if two put it in opposite orders, each by more than any stated margin, and it's otherwise too close to tell if one is within that margin. Signs are counted likewise. A percentage is null where the mean size is within the margin. Agreement between methods doesn't show that they're right.", "quantities": [{"quantity": "the reaction's enthalpy at 298 K, in kJ/mol", "methods_and_checks": ["Single points, in Gaussian bases, on PBE0-D3(BJ) structures, with shared vibrational and spin–orbit terms. CCSD(T) is in a triple-zeta basis, with MP2's correction to quadruple zeta. A member may never have been made. The check that follows covers only the members that are marked as within it. On 25 measured binding enthalpies of neutral ligands (mostly CO on transition metals, and amines and ethers on group 13), ωB97M-V is off by a mean of 13 kJ/mol (12%), and misses the marks that were set beforehand."], "members": [{"member": "ZnMe2(C2H4) (L = C2H4, ethylene)", "note": "In the lowest form found, C2H4 is only loosely held, over 1.3 times the sum of the covalent radii from the centre.", "ωB97M-V": 7.5, "PBE0-D3(BJ)": 8.2, "r²SCAN-D4": 8.8, "ωB97M(2)": 7.3, "CCSD(T)": 8.7}, {"member": "ZnMe2(CO) (L = CO, carbonyl)", "note": "In the lowest form found, CO is only loosely held, over 1.3 times the sum of the covalent radii from the centre.", "ωB97M-V": 2.8, "PBE0-D3(BJ)": 3.5, "r²SCAN-D4": 2.4, "ωB97M(2)": 2.8, "CCSD(T)": 3.1}, {"member": "ZnMe2(PH3) (L = PH3, phosphine)", "note": "In the lowest form found, PH3 is only loosely held, over 1.3 times the sum of the covalent radii from the centre.", "ωB97M-V": 6.4, "PBE0-D3(BJ)": 8.9, "r²SCAN-D4": 8.6, "ωB97M(2)": 6.3, "CCSD(T)": 6.7}, {"member": "ZnMe2(PMe3) (L = PMe3, trimethylphosphine)", "ωB97M-V": 24.1, "PBE0-D3(BJ)": 31.1, "r²SCAN-D4": 30.3, "ωB97M(2)": 25.6, "CCSD(T)": 27.3}, {"member": "ZnMe2(NH3) (L = NH3, ammine)", "ωB97M-V": 25.7, "PBE0-D3(BJ)": 25.9, "r²SCAN-D4": 28.1, "ωB97M(2)": 25.8, "CCSD(T)": 27.4}, {"member": "ZnMe2(NH2Me) (L = NH2Me, methylamine)", "ωB97M-V": 33.0, "PBE0-D3(BJ)": 32.9, "r²SCAN-D4": 35.6, "ωB97M(2)": 34.4, "CCSD(T)": 37.9}, {"member": "ZnMe2(NHMe2) (L = NHMe2, dimethylamine)", "ωB97M-V": 37.8, "PBE0-D3(BJ)": 36.7, "r²SCAN-D4": 39.9, "ωB97M(2)": 40.1, "CCSD(T)": 45.2}, {"member": "ZnMe2(NMe3) (L = NMe3, trimethylamine)", "ωB97M-V": 39.0, "PBE0-D3(BJ)": 36.1, "r²SCAN-D4": 39.6, "ωB97M(2)": 41.5, "CCSD(T)": 48.3}, {"member": "ZnMe2(py) (L = py, pyridine)", "ωB97M-V": 38.6, "PBE0-D3(BJ)": 37.4, "r²SCAN-D4": 39.7, "ωB97M(2)": 40.8, "CCSD(T)": 44.4}, {"member": "ZnMe2(NCMe) (L = NCMe, acetonitrile)", "note": "In the lowest form found, NCMe is only loosely held, over 1.3 times the sum of the covalent radii from the centre.", "ωB97M-V": 13.7, "PBE0-D3(BJ)": 13.1, "r²SCAN-D4": 14.9, "ωB97M(2)": 14.0, "CCSD(T)": 15.0}, {"member": "ZnMe2(OMe2) (L = OMe2, dimethyl ether)", "ωB97M-V": 24.9, "PBE0-D3(BJ)": 21.5, "r²SCAN-D4": 24.4, "ωB97M(2)": 25.8, "CCSD(T)": 29.8}, {"member": "ZnMe2(thf) (L = thf, tetrahydrofuran)", "ωB97M-V": 27.8, "PBE0-D3(BJ)": 24.2, "r²SCAN-D4": 27.2, "ωB97M(2)": 29.1, "CCSD(T)": 34.0}, {"member": "ZnMe2(SMe2) (L = SMe2, dimethyl sulfide)", "ωB97M-V": 22.0, "PBE0-D3(BJ)": 24.5, "r²SCAN-D4": 25.6, "ωB97M(2)": 22.4, "CCSD(T)": 24.3}], "agreement": {"margin": 4.0, "all methods": {"on_each_member's_sign": {"agree": 12, "disagree": 0, "too_close_to_tell": 1}, "on_each_pair's_order": {"agree": 59, "disagree": 1, "too_close_to_tell": 18}}, "PBE0-D3(BJ) against ωB97M-V": {"on_each_member's_sign": {"agree": 12, "disagree": 0, "too_close_to_tell": 1}, "on_each_pair's_order": {"agree": 60, "disagree": 0, "too_close_to_tell": 18}, "mean_difference": 0.0538, "mean_absolute_difference_as_percent_of_the_mean_size": 8.7, "mean_absolute_difference_in_changes_between_members_as_percent_of_their_mean_size": 21.9}, "r²SCAN-D4 against ωB97M-V": {"on_each_member's_sign": {"agree": 12, "disagree": 0, "too_close_to_tell": 1}, "on_each_pair's_order": {"agree": 62, "disagree": 0, "too_close_to_tell": 16}, "mean_difference": 1.68, "mean_absolute_difference_as_percent_of_the_mean_size": 8.2, "mean_absolute_difference_in_changes_between_members_as_percent_of_their_mean_size": 14.3}, "ωB97M(2) against ωB97M-V": {"on_each_member's_sign": {"agree": 12, "disagree": 0, "too_close_to_tell": 1}, "on_each_pair's_order": {"agree": 64, "disagree": 0, "too_close_to_tell": 14}, "mean_difference": 0.969, "mean_absolute_difference_as_percent_of_the_mean_size": 4.4, "mean_absolute_difference_in_changes_between_members_as_percent_of_their_mean_size": 7.8}, "CCSD(T) against ωB97M-V": {"on_each_member's_sign": {"agree": 12, "disagree": 0, "too_close_to_tell": 1}, "on_each_pair's_order": {"agree": 63, "disagree": 0, "too_close_to_tell": 15}, "mean_difference": 3.75, "mean_absolute_difference_as_percent_of_the_mean_size": 16.1, "mean_absolute_difference_in_changes_between_members_as_percent_of_their_mean_size": 23.1}}}, {"quantity": "the length of the bond that breaks, in Å", "methods_and_checks": ["Relaxed in PBE0-D3(BJ), in the DFT code. On 33 measured gas-phase bond lengths, PBE0-D3(BJ) is off by a mean of 0.009 Å (0.5%), and passes the marks that were set beforehand."], "members": [{"member": "ZnMe2(PMe3) (L = PMe3, trimethylphosphine)", "PBE0-D3(BJ)": 2.676}, {"member": "ZnMe2(NH3) (L = NH3, ammine)", "PBE0-D3(BJ)": 2.375}, {"member": "ZnMe2(NH2Me) (L = NH2Me, methylamine)", "PBE0-D3(BJ)": 2.346}, {"member": "ZnMe2(NHMe2) (L = NHMe2, dimethylamine)", "PBE0-D3(BJ)": 2.342}, {"member": "ZnMe2(NMe3) (L = NMe3, trimethylamine)", "PBE0-D3(BJ)": 2.387}, {"member": "ZnMe2(py) (L = py, pyridine)", "PBE0-D3(BJ)": 2.312}, {"member": "ZnMe2(OMe2) (L = OMe2, dimethyl ether)", "PBE0-D3(BJ)": 2.436}, {"member": "ZnMe2(thf) (L = thf, tetrahydrofuran)", "PBE0-D3(BJ)": 2.422}, {"member": "ZnMe2(SMe2) (L = SMe2, dimethyl sulfide)", "PBE0-D3(BJ)": 2.801}]}]}